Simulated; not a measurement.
{"property": "core-level binding energies and their shifts (XPS)", "surface": "bare Rh(111)", "species": "TiF4 (titanium tetrafluoride), adsorbed whole. Its Ti is bonded to 1 Rh of the surface; 3 of its F are each bonded to 1 Rh of the surface.", "structure_from": "r²SCAN+rVV10 in our DFT code relaxed it, after a search with a learned potential. It's the lowest structure found in which the adsorbate stays whole, and its reactions, which may lead lower, weren't searched for. In that functional it lies at -0.92 eV from the clean slab and the free adsorbate.", "series": ["Core levels after adsorption of compounds of Ti on bare Rh(111), changing the ligands", "Core levels after adsorption of the compounds MF4 on bare Rh(111), changing the central atom M", "Core levels after adsorption of TiF4 on the close-packed faces of bare metals, changing the metal"], "slab": "The slab was cut from the bulk crystal, with 4 atomic layers. The lowest 2 are held at the bulk's places. Here its cell has 64 Rh, Ti and 4 F in all, on 0.99 nm², which makes 1.01 of the added species per nm².", "definition": "A binding energy is the energy that takes one electron out of that atom's core shell, with the other electrons relaxed and the nuclei held, as in the main line of an X-ray photoelectron spectrum (XPS). It counts from the Fermi level. For a shift from a gas, the clean face's work function is added. A shift is this line less the other, so that a positive one is a higher binding energy. Its initial-state part is the change in the depth of the shell's Kohn–Sham level without a hole, and its final-state part is the rest, which is negative where the hole is better screened. Satellites, multiplets and vibrations are left out.", "method": "Plane-wave PAW DFT in VASP 6.6.1, in r²SCAN, RPBE and PBEsol, all on that one structure, with a cutoff of 450 eV, real-space projectors, Gaussian smearing of 0.15 eV, a Γ-centred 3×3 mesh, and the Coulomb kernel cut off across the vacuum. The PAW files are Rh, Ti_sv and F. Each energy is the difference of two self-consistent total energies, with and without the hole (ΔSCF). The hole is spherical and has no spin, and the rest of the core is frozen. The runs have no spin. The electron goes to the Fermi level. Our own classical correction, for a charge and its mirror image with the calculated dipole, takes out the repulsion of the hole's periodic images. Charges are Bader's, from critic2, and count the hole's own. They're only a rough guide to a shift, since a hole makes its atom's basin swell, and the border between two atoms of one element moves easily. So a species' gain of Bader electrons overstates what the hole draws from the slab, most of all where its atom is bonded to the surface. A bond here is a distance within about 0.4 Å of the sum of two covalent radii.", "scale": "The calculation gives only differences, so each functional is made to match one measured line of each element, which no shift depends on: Ti 2p3/2 at 453.8 eV from the Fermi level in titanium (as given by the X-Ray Data Booklet); F 1s at 694.31 eV in HF gas (as given by Beach, 1985); Rh 3d5/2 at 307.2 eV from the Fermi level in rhodium (as given by the X-Ray Data Booklet).", "known_errors": "Our lab check was on faces of metals, clean and with atoms or small molecules. r²SCAN missed 19 measured shifts of the substrate's own top atoms by 0.07 eV on average, or 20% of their mean size (RPBE by 0.06 eV and PBEsol by 0.06 eV), and by 0.1 at most, and had the right sign in 15 of the 15 of 0.2 eV or more. It missed 34 binding energies by 0.20 eV on average, or 0.05% (RPBE by 0.26 eV and PBEsol by 0.27 eV), and by 0.7 at most. In a change of those from one species or surface to another it missed by 0.29 eV, or 23% of the changes' mean size. That met our own marks. It had no case like this one, with such a species on this sort of substrate, so these values' errors may be larger. A transition metal's own line in a compound is less sure: r²SCAN missed 6 measured shifts of Ti, Cr, Fe and Co between gases by 0.45 eV on average, or 18% (HSE06 by 0.30 eV). The scale of Ti is set in a metallic crystal, and carries over to other materials less well. On such scales r²SCAN's binding energies of gases were off from measurements by -0.1 to +0.1 eV for Sn, -1.2 to -0.3 eV for Ti, -1.1 to -0.3 eV for Cr, +0.3 to +0.4 eV for Fe and +0.2 to +0.9 eV for Co (at most 0.3%), and no other element was tested. A distance between such a line and another element's has that error too, and shifts between like compounds should be surer. On the molecules by which we chose the PAW files, r²SCAN's shifts differed on average from those of all-electron PySCF, whose whole core relaxes, by 0.09 eV for Ti (3%; 3 molecules; 0.10 eV in the final-state part alone) and 0.03 eV for F (3%; 8 molecules; 0.01 eV in the final-state part alone). No all-electron calculation has tested the frozen core of Rh. In tests on Al, Cu or Ru, a line moved by 0.02 eV on average and 0.07 at most with the holes twice as far apart, at the same coverage (6 holes, in PBEsol); by 0.01 eV on average and 0.02 at most with a finer k-mesh (6 holes, in PBEsol); by 0.04 eV on average and 0.14 at most with a cutoff of 600 eV and exact projectors (6 holes, in r²SCAN). At the top of a tall species the holes' distance moved one by 0.11 eV. No thicker slab of a metal was tested. No shift of a surface species from a free molecule was checked against measurements, and such a one also has the error of the face's vacuum level. The lines are for this coverage, and include the field of the species in the other cells. In three PBEsol tests outside metals, a quarter of the coverage moved a line by 0.14 to 0.37 eV, or 14 to 27% of the species' change to the vacuum level. A line also depends on its structure: bonds 0.02 Å shorter moved one molecule's Hf 4f by 0.22 eV.", "substrate": {"about": "Its own lines are of a hole in a supercell of 64 atoms of the bulk crystal, at the slab's calculated lattice. The scales' crystals have lattices of their own, so even a pure metal's line can differ a little from the one that sets its scale.", "binding_energy_eV": {"Rh 3d5/2": {"r²SCAN": 307.22, "RPBE": 307.22, "PBEsol": 307.22}}, "clean_face's_work_function_eV": {"r²SCAN": 5.14, "RPBE": 4.97, "PBEsol": 5.29}, "work_function_with_the_species_in_r²SCAN_eV": 5.79}, "lines": [{"line": "Ti 2p3/2", "atom": "Ti1", "which_is": "Ti in TiF4, bonded to 4 F, and to Rh of the surface", "atoms_like_it_with_itself": 1, "bond_lengths_ang": {"F": [1.76, 1.89, 1.92, 1.92], "surface Rh": [2.4]}, "height_over_the_clean_face's_outermost_heavy_atom_ang": 2.2, "doubt": "So cases with and without spin compare poorly.", "binding_energy_eV": {"RPBE": 455.9, "PBEsol": 455.86}, "shifts": [{"from": "free TiF4's Ti bonded to 4 F", "eV": {"RPBE": -6.05, "PBEsol": -5.8}, "initial-state_part_in_r²SCAN_eV": -1.37, "final-state_part_in_r²SCAN_eV": -4.84}], "in_r²SCAN": {"bader_charge_without_and_with_the_hole_e": [2.14, 1.82], "species'_gain_of_bader_electrons_with_the_hole": 1.13, "correction_for_the_hole's_images_already_included_eV": 0.0}}, {"line": "F 1s", "atom": "F2", "which_is": "F in TiF4, bonded to Ti, and to Rh of the surface", "atoms_like_it_with_itself": 3, "bond_lengths_ang": {"Ti": [1.92], "surface Rh": [2.19]}, "height_over_the_clean_face's_outermost_heavy_atom_ang": 2.2, "binding_energy_eV": {"r²SCAN": 683.48, "RPBE": 683.41, "PBEsol": 683.48}, "shifts": [{"from": "free TiF4's F bonded to Ti", "eV": {"r²SCAN": -4.21, "RPBE": -4.24, "PBEsol": -4.04}, "initial-state_part_in_r²SCAN_eV": -1.14, "final-state_part_in_r²SCAN_eV": -3.07}], "in_r²SCAN": {"bader_charge_without_and_with_the_hole_e": [-0.68, -0.03], "species'_gain_of_bader_electrons_with_the_hole": 0.5, "range_of_the_like_atoms'_initial-state_shifts_from_this_one_eV": [-0.02, 0.24], "correction_for_the_hole's_images_already_included_eV": -0.02}}, {"line": "F 1s", "atom": "F3", "which_is": "F in TiF4, bonded to Ti", "atoms_like_it_with_itself": 1, "bond_lengths_ang": {"Ti": [1.76]}, "height_over_the_clean_face's_outermost_heavy_atom_ang": 3.5, "binding_energy_eV": {"r²SCAN": 683.79, "RPBE": 683.78, "PBEsol": 683.79}, "shifts": [{"from": "free TiF4's F bonded to Ti", "eV": {"r²SCAN": -3.9, "RPBE": -3.87, "PBEsol": -3.74}, "initial-state_part_in_r²SCAN_eV": -1.34, "final-state_part_in_r²SCAN_eV": -2.56}], "in_r²SCAN": {"bader_charge_without_and_with_the_hole_e": [-0.62, 0.03], "species'_gain_of_bader_electrons_with_the_hole": 0.62, "correction_for_the_hole's_images_already_included_eV": -0.12}}, {"line": "Rh 3d5/2", "atom": "Rh4", "which_is": "surface Rh bonded to 9 Rh, and to F of the species", "atoms_like_it_with_itself": 3, "bond_lengths_ang": {"Rh": "2.66 to 2.73", "species F": [2.19]}, "height_over_the_clean_face's_outermost_heavy_atom_ang": 0.1, "binding_energy_eV": {"r²SCAN": 306.97, "RPBE": 306.94, "PBEsol": 306.96}, "shifts": [{"from": "the substrate's own line", "eV": {"r²SCAN": -0.25, "RPBE": -0.28, "PBEsol": -0.26}, "initial-state_part_in_r²SCAN_eV": -0.28, "final-state_part_in_r²SCAN_eV": 0.03}], "in_r²SCAN": {"bader_charge_without_and_with_the_hole_e": [0.14, 0.01], "correction_for_the_hole's_images_already_included_eV": 0.0}}, {"line": "Rh 3d5/2", "atom": "Rh5", "which_is": "surface Rh bonded to 9 Rh, and to Ti of the species", "atoms_like_it_with_itself": 1, "bond_lengths_ang": {"Rh": "2.64 to 2.79", "species Ti": [2.4]}, "height_over_the_clean_face's_outermost_heavy_atom_ang": 0.0, "binding_energy_eV": {"r²SCAN": 306.98, "RPBE": 306.95, "PBEsol": 306.93}, "shifts": [{"from": "the substrate's own line", "eV": {"r²SCAN": -0.24, "RPBE": -0.27, "PBEsol": -0.29}, "initial-state_part_in_r²SCAN_eV": -0.54, "final-state_part_in_r²SCAN_eV": 0.3}], "in_r²SCAN": {"bader_charge_without_and_with_the_hole_e": [-0.31, -0.39], "correction_for_the_hole's_images_already_included_eV": 0.0}}], "agreement_of_the_functionals": {"shifts_whose_sign_they_agree_on": 5, "shifts_whose_sign_they_disagree_on": 0, "their_mean_span": "0.17 eV, or 6% of the shifts' mean size"}, "clean_face's_top_atoms'_binding_energies_in_r²SCAN_eV": ["Rh bonded to 9 Rh, 0.0 Å deep: 306.79", "Rh bonded to 12 Rh, 2.2 Å deep: 307.41"], "structure": {"about": "In Å, with z along the outward normal. The atoms with lines are numbered, and the rest of the species and the slab's nearest atoms follow.", "cell_ang": [[10.714, 0.0, 0.0], [-5.357, 9.279, 0.0], [0.0, 0.0, 21.0]], "atoms": ["Ti1 0.00 0.00 0.00", "F2 -1.75 -0.78 -0.05", "F3 0.61 -1.04 1.29", "Rh4 -2.23 -0.76 -2.18", "Rh5 0.48 -0.79 -2.22", "F -0.94 1.64 -0.04", "F 1.56 1.12 -0.06", "Rh 1.81 1.56 -2.18", "Rh -0.92 1.63 -2.22", "Rh 1.79 -3.07 -2.25", "Rh -3.54 0.01 -4.37", "Rh 3.14 -0.77 -2.25", "Rh -3.57 -3.08 -2.25", "Rh -0.88 -3.09 -2.25", "Rh 1.79 0.02 -4.41", "Rh -2.22 -2.29 -4.39", "Rh 0.45 -2.31 -4.42", "Rh -0.88 0.02 -4.38", "Rh -4.91 -0.76 -2.25", "Rh -3.59 1.58 -2.26", "Rh -2.24 3.91 -2.26", "Rh -4.90 -5.36 -2.26"]}, "run_times": ["the ground state of a slab in VASP, in PBEsol and then RPBE and then r²SCAN (69 atoms): 2,107 s on 16 vCPUs (AMD EPYC).", "a core hole of a slab in VASP, in PBEsol and then RPBE and then r²SCAN, 5 runs (69 atoms): 1,485 to 3,160 s each on 16 vCPUs (AMD EPYC)."]}